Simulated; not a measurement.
{"formula": "MgMn2O4", "space_group": "Imma", "property": "magnetocrystalline anisotropy and orbital moments", "method": {"name": "r²SCAN with spin–orbit coupling, in the projected form, by second variation, without the spins' canting", "program": "dft", "known_error": "On insulators with first-row d³ or high-spin d⁵ ions in our tests, it missed the measured anisotropy by up to 0.35 meV per magnetic atom. On eight of those in the DFT code, second variation missed by up to 0.13 meV, which was half of that crystal's measured value, and gave the wrong sign for one with a tiny anisotropy. r²SCAN has no unique form for spins that can tilt. On 60 random magnets with small cells, in the DFT code but with older PAW data and coarser k-meshes, the spin–orbit part in its multicollinear form, which we trust less, differed from the projected form's by a median of 21%, and had the other sign for 6."}, "notes": ["The anisotropy is for 0 K, and includes the dipolar energy. We haven't tested the orbital moments against measurements.", "The remaining notes are on the crystal's structure and ground state.", "In our tests on oxides, the gap in r²SCAN with a U missed measured ones by 0.5 eV on average, and was about as often too wide as too narrow.", "r²SCAN+U can choose the wrong magnetic order, or give one to a crystal that really has none."], "caution": "Some of these results are doubtful; see the notes after them.", "values": {"anisotropy_constant_MJ_per_m3": 0.098, "anisotropy_energy_meV_per_magnetic_atom": 0.023, "easy_axis": "b", "hard_axis": "c", "direction_is_clear_of_the_known_error": false, "orbital_moments_μB": {"spins along b": {"Mn1": -0.014, "O2": -0.002}, "spins along a": {"Mn1": -0.011, "O2": -0.002}}}, "structure": {"cell": {"a": 5.894, "b": 5.953, "c": 8.483}, "sites": [["Mg", "4a", 0, 0, 0], ["Mn", "4c", 0.25, 0.25, 0.25], ["Mn", "4e", 0, 0.25, 0.613], ["O", "8h", 0, 0.0331, 0.247], ["O", "8i", 0.2324, 0.25, 0.0286]], "relaxed_in": "r²SCAN+U (U = 1.7 eV on Mn)", "starting_structure": "a calculated one from the Alexandria database"}, "ground_state": {"method": "r²SCAN+U", "program": "dft", "energy_above_hull_meV_per_atom": 28, "magnetic_order": "antiferromagnetic"}, "notes_on_the_results": {"notes": ["In the calculated order, spins are parallel out to 2.95 Å, and opposed in all of the Mn1–Mn2 pairs at 3.41 Å and in none at 3.52 Å. An element's sites are numbered as they come in the structure. The real crystal's pattern can be another.", "Spin–orbit coupling is added to the collinear state by second variation. In r²SCAN the spin moments within atomic spheres are Mn1 ±2.59, Mn2 ±3.84 μB. This calculation leaves out the U, so its moments and gap differ from the ground state's. Without spin–orbit coupling, and on a rough k-mesh, the gap is about 0.7 eV.", "The easiest direction comes out as b. Spins along a cost 0.0228 meV per magnetic atom more, and along c, the hardest, 0.1703. The barrier between the first two is K = 0.098 MJ/m³. K is less than semilocal functionals usually miss by in an insulator, so which direction is easier isn't settled.", "In meV per magnetic atom, the energy along a less that along b is made of +0.0344 from spin–orbit coupling in second variation and −0.0116 from the dipolar fields between the atoms (without a sample's shape). Half the change in each element's spin–orbit energy is Mg −0.0002, Mn +0.0321, O +0.0028. That splits what two elements cause together equally between them, and would add up to the first part if second order were exact.", "Orbital moments are means over a site's atoms, projected on orthogonalised (Löwdin) atomic orbitals, in second variation, and positive where parallel to the atom's spin.", "The dipolar part is summed over the spin density of the run without spin–orbit coupling. It leaves out each atom's field on itself, taking an atom to be all the points that lie nearest to it. With touching spheres as the atoms, it would be −0.0089 meV per magnetic atom, in place of −0.0116.", "In its projected form, r²SCAN sees the spin density only along the direction that is being tested, so a tilt of the spins away from that direction has no exchange field. Symmetry lets the spins cant when they lie along some of these directions. The projected form leaves out the energy of that canting, which can exceed the whole anisotropy, and reverse its sign. Second variation in the multicollinear form, which includes canting but can also give an ion a false anisotropy, above all one of spin ½, would make the whole energy along a less that along b +0.0185 meV per magnetic atom, in place of +0.0228.", "The finest k-mesh has 512 points, with a smearing of 0.05 eV. The directions are compared by their free energies at that smearing. The PAW data and the cutoff, of 594 eV, are the defaults of the DFT code.", "The remaining notes are on the crystal's structure and ground state.", "The crystal lies 28 meV per atom above another structure of this formula, a measured one (COD 1528844) in space group I4_1/amd."]}, "run_times": {"this_property": ["r²SCAN single point (28 atoms, 64 k-points, spin-polarised): 16 s on 8 vCPUs (Intel Xeon).", "NumPy and SciPy, dipolar sum over the spin density: 9 s on 8 vCPUs (Intel Xeon).", "r²SCAN single point with force-theorem magnetic anisotropy, continued from the converged state, 3 runs (28 atoms, 64 k-points, spin-polarised): from 71 s to 4.2 min (512-point k-mesh for the non-self-consistent bands) on 8 vCPUs (Intel Xeon), summing to 8.7 min.", "Together these used 73 vCPU-minutes."]}}